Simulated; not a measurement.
{"formula": "Gd2Zn(SO4)2(TeO3)2", "space_group": "P-1", "property": "vacancy", "of": {"defect": "Zn vacancy", "charge": 0}, "method": {"name": "r²SCAN supercell, relaxed in a fixed cell", "program": "dft", "known_error": "In 25 pure metals the vacancy's energy was 0.3 eV from the measured one on average and up to 1.1 eV off, and five vacancies other than O's in compounds with a gap were 0.2 to 1.1 eV too low; no alloy or metallic compound was checked, and of magnetic compounds only two oxides, whose O vacancies were 0.3 and 0.9 eV too high."}, "notes": ["It is in a ferromagnetic supercell of 105 atoms that repeats every 10.9 Å.", "In the compound the chemical potential of Zn is at most its element's, and wherever it is lower, the vacancy costs less by as much.", "Only the neutral defect was calculated, though in a crystal with a gap a charged one may cost less.", "The values leave out spin–orbit coupling.", "The remaining notes are on the crystal's structure and ground state.", "The gap in r²SCAN is typically 20 to 30% too narrow, by our tests.", "With spin–orbit coupling a gap in r²SCAN is usually too narrow, so it needn't be nearer the real one than the gap without.", "r²SCAN can choose the wrong magnetic order, or give one to a crystal that really has none."], "caution": "Some of these results are doubtful; see the notes after them.", "values": {"formation_energy_with_its_atom_put_in_its_element_eV": 6.7, "the_same_with_no_atom_moved_eV": 7.3, "element_as": "hcp Zn (space group P6_3/mmc)", "change_of_net_moment_muB": -2.0}, "structure": {"cell": {"a": 5.286, "b": 7.879, "c": 8.147, "alpha": 64.13, "beta": 73.21, "gamma": 85.59}, "sites": [["Gd", "2i", 0.0813, 0.2516, 0.5167], ["Zn", "1a", 0, 0, 0], ["Te", "2i", 0.4837, 0.7293, 0.1587], ["S", "2i", 0.2363, 0.7526, 0.7522], ["O", "2i", 0.1057, 0.5912, 0.7567], ["O", "2i", 0.1281, 0.7721, 0.9303], ["O", "2i", 0.1798, 0.9218, 0.589], ["O", "2i", 0.2503, 0.924, 0.1638], ["O", "2i", 0.253, 0.5627, 0.3921], ["O", "2i", 0.2801, 0.1923, 0.7512], ["O", "2i", 0.4764, 0.2688, 0.281]], "relaxed_in": "r²SCAN", "starting_structure": "a calculated one from the Materials Project"}, "ground_state": {"method": "r²SCAN", "program": "dft", "energy_above_hull_meV_per_atom": 0, "magnetic_order": "ferromagnetic", "kind_of_order_is_decided_in_this_method": false}, "notes_on_the_results": {"notes": ["Relaxing moves the nearest atoms: 6 O by up to 0.23 Å outwards.", "The crystal's gap in r²SCAN is 4.35 eV, and the vacancy leaves 2.0 empty states in it, about 0.4 eV above the valence band. Further empty levels lie down to about 0.1 eV under the conduction band.", "Many real oxides, nitrides and halides trap a hole on one or two anions beside a cation's vacancy, and a functional without exact exchange tends to spread it. So such a vacancy's empty levels may lie much deeper in the gap, and nothing here shows that it is a shallow acceptor.", "A learned potential (PET-OMat) gave DFT its first guess, and found no other low minimum by pushing the atoms around this vacancy. Four further starting structures for DFT had a new bond between two of the vacancy's anions. Those gave no clearly lower form. Also relaxed: the same site from a starting structure with bonded anions, 0.34 eV higher (its largest move is O's 0.82 Å and its shortest new contact is O–O at 1.47 Å).", "The remaining notes are on the crystal's structure and ground state.", "The magnetic order is undecided, since the lowest states are too close to rank with confidence."]}, "run_times": {"this_property": ["The learned potential PET-OMat, relaxations of a supercell with a vacancy (104 atoms, 1 defect position): 2.0 min on 16 vCPUs (Intel Xeon).", "r²SCAN relaxation in a fixed cell, 6 runs (4 k-points, spin-polarised): from 65 s (105 atoms, 6 steps) to 7.0 min (104 atoms, 22 steps) on 16 vCPUs (Intel Xeon), summing to 22 min.", "r²SCAN single point, 3 runs (spin-polarised): from 17 s (21 atoms, 60 k-points) to 65 s (104 atoms, 12 k-points) on 16 vCPUs, summing to 1.8 min.", "r²SCAN single point (21 atoms, 20 k-points, spin-polarised): 52 s on 4 vCPUs (Intel Xeon).", "Together these used 7.0 vCPU-hours.", "Its runs, timed or not, include those on the perfect crystal, but not any shared ones behind its element's energy."]}}